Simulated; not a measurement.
{"formula": "Ca2Pt4P3", "space_group": "I-4m2", "property": "electron–phonon coupling and superconductivity", "method": {"name": "Harmonic phonons and their coupling to the electrons by linear response in PBEsol, with spin–orbit coupling, and then the isotropic Eliashberg equations, with an assumed μ* of 0.13, the conventional value (arXiv:cond-mat/9604124), which we take at the phonons' root mean square energy", "program": "dft", "known_error": "In our tests on 11 heavy superconductors it gave 0.4 to 3.4 times the measured transition temperatures, and typically 0.8 times."}, "notes": ["The mesh of phonons stands for a supercell 17 Å wide. The electrons' smearing of 0.4 eV, with which the phonons were calculated, can hide a weak charge-density wave. For the sums over the Fermi surface, the phonons and their coupling were interpolated onto a much denser mesh.", "Our own script gets the gap at 0 K, which is Δ and not 2Δ, from the isotropic transition by Mitrović's fit, the coherence length from that gap, and the penetration depth from λ and the plasma energy, as means over directions for a crystal without defects.", "It's in PBEsol since we don't run r²SCAN's linear response with spin–orbit coupling."], "caution": "Some of these results are doubtful; see the notes after them.", "values": {"electron_phonon_coupling_lambda": 4.24, "lambda_by_the_element_that_moves": {"Ca": 0.11, "Pt": 3.94, "P": 0.19}, "three_lowest_branches_share_of_lambda_percent": 86, "most_strongly_coupled_share_of_the_zone_that_gives_half_of_lambda_percent": 16, "superconducting_temperature_K": 12, "superconducting_temperature_at_other_mu_star_K": {"0.10": 13, "0.16": 11}, "superconducting_temperature_anisotropic_K": 13, "superconducting_temperature_by_mcmillans_formula_K": 7.1, "superconducting_temperature_by_allen_and_dynes_formula_K": 12, "superconducting_gap_meV": 2.9, "gap_spread_percent": 51, "london_penetration_depth_nm": 170, "coherence_length_nm": 3.7, "sommerfeld_coefficient_with_phonon_enhancement_mJ_per_K2_per_mol_of_formula_units": 72, "states_of_both_spins_at_fermi_level_per_eV_per_atom": 0.64, "plasma_energy_eV": 2.7, "root_mean_square_fermi_speed_1e6_m_per_s": 0.27, "coupling_weighted_logarithmic_mean_phonon_energy_meV": 3.1, "coupling_weighted_root_mean_square_phonon_energy_meV": 7.8, "lambda_times_mean_square_phonon_energy_meV2": 260, "phonon_energy_below_which_half_of_lambda_lies_meV": 2.6, "highest_phonon_energy_meV": 54}, "structure": {"cell": {"a": 4.106, "c": 19.044}, "sites": [["Ca", "4e", 0, 0, 0.1292], ["Pt", "4e", 0, 0, 0.306], ["Pt", "4f", 0, 0.5, 0.5], ["P", "2c", 0, 0.5, 0.25], ["P", "4e", 0, 0, 0.4258]], "relaxed_in": "r²SCAN", "starting_structure": "a calculated one, made by putting other elements into a structure from the Materials Project or the Crystallography Open Database and relaxing it with the learned potential PET-OMat"}, "ground_state": {"method": "r²SCAN", "program": "dft", "energy_above_hull_meV_per_atom": 12, "magnetic_order": "none"}, "notes_on_the_results": {"notes": ["A separate calculation in r²SCAN, without spin–orbit coupling, found an imaginary harmonic phonon, of 3.0i meV. So the crystal may distort, or its softest phonons may depend much on the method or the meshes, and these values may be well off.", "The values aren't for the structure given, but for the one to which it relaxes again in PBEsol without spin–orbit coupling, where its volume is 1.8% smaller.", "The density of states is averaged over much less than 0.1 eV, and a mean over that range differs from it.", "Phonons under 2.6 meV give half of λ. Phonons this soft may be real, or too soft. In our test, r²SCAN gave Cd such phonons, and over twice its measured λ.", "The anisotropic transition temperature is from equations that let the gap vary over the Fermi surface, and follow the density of states away from the Fermi level. At a quarter of that temperature, the middle 90% of the states at the Fermi level have gaps of 2.17 to 3.78 meV, a spread of 51% of their mean.", "With an eighth of the points on the mesh for the Fermi surface, λ comes out 2% lower, and the transition 0.1 K lower. The full mesh's density of states is within 3% of the converged one. There were 2 runs, in which the phonons' mesh, the k-points and the Fermi surface's mesh stood for supercells of the following widths. At 12, 37 and 98 Å, the softest phonons depended much on their interpolation, and λ was 4.08. The run at 17, 35 and 104 Å gave this result. The phonons were calculated directly at none of the wavevectors that would double the primitive cell, so an instability there could be missed. Correcting the interpolated phonons on a finer mesh of k-points moves λ by an estimated 23%, so it is rougher than usual.", "Its λ is over 1.3, and one so large is often overstated. In our test, three compounds with one got about two to three times the λ that measurements give. The Fermi level lies on a narrow peak, where the density of states is 40% above its mean over about 0.2 eV either way. The smeared phonons don't feel that peak, and scattering would wash it out, so λ may be too high."]}, "run_times": {"this_property": ["PBEsol single point, 2 runs (9 atoms): 7 s (64 k-points) and 23 s (576 k-points) on 4 vCPUs (Intel Xeon).", "PBEsol relaxation (9 atoms, 243 k-points, 5 steps): 26 s on 4 vCPUs (Intel Xeon).", "PBEsol+SOC DFPT electron–phonon coupling with its ground state, Boltzmann resistivity and Eliashberg equations, 2 runs (9 atoms): 2.2 h (200 k-points, 25-point q-mesh, 5,400-point fine k- and q-mesh) and 2.5 h (243 k-points, 9-point q-mesh, 4,608-point fine k- and q-mesh) on 60 vCPUs (Intel Xeon).", "Together these used 282 vCPU-hours."]}}